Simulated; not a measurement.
{"formula": "Cs2NiAuO4", "space_group": "Fdd2", "property": "refractive index and optical absorption", "method": {"name": "r²SCAN+U+rVV10 by independent particles, moved to HSE06's gap, without excitons, local fields, phonons or spin–orbit coupling", "program": "dft", "known_error": "We have no test on magnets, and in our tests on 54 other crystals with direct gaps over 1.2 eV, it missed the refractive index measured below the gap by 3% on average."}, "notes": ["The onsets share the error of HSE06's gap. In our tests on 44 magnetic insulators of 3d metals, HSE06 missed the measured gap, mostly an edge of absorption, by 0.7 eV on average, and was usually too wide.", "The remaining notes are on the crystal's structure and ground state.", "In our tests on oxides, the gap in r²SCAN with a U missed measured ones by 0.5 eV on average, and was about as often too wide as too narrow.", "r²SCAN+U+rVV10 can choose the wrong magnetic order, or give one to a crystal that really has none.", "With a U, an order of the d orbitals can distort a crystal far more than it really does."], "caution": "Some of these results are doubtful; see the notes after them.", "structure": {"cell": {"a": 5.703, "b": 13.971, "c": 19.517}, "sites": [["Cs", "8a", 0, 0, 0], ["Cs", "8a", 0, 0, 0.3326], ["Ni", "8a", 0, 0, 0.1656], ["Au", "8a", 0, 0, 0.6665], ["O", "16b", 0.0178, 0.342, 0.4137], ["O", "16b", 0.0246, 0.1619, 0.4188]], "relaxed_in": "r²SCAN+U+rVV10 (U = 2.4 eV on Ni)", "starting_structure": "a calculated one from the Alexandria database"}, "values": {"refractive_index_at_long_wavelengths": 1.85, "electronic_permittivity": 3.42, "refractive_index_at_589_nm": 1.92, "refractive_index_at_589_nm_by_polarisation": {"along a": 2.16, "along b": 1.93, "along c": 1.64}, "birefringence_at_long_wavelengths": 0.413, "birefringence_at_589_nm": 0.517, "abbe_number": null, "onset_of_direct_absorption_at_1_per_μm_eV": 3.04, "onset_above_band_gap_eV": 0.59, "onset_of_direct_absorption_at_10_per_μm_eV": 3.31, "direct_absorption_at_589_nm_per_μm": 0, "efficiency_of_an_ideal_solar_cell_0.5_μm_thick_by_direct_absorption_percent": 5.0}, "ground_state": {"method": "r²SCAN+U+rVV10", "program": "dft", "energy_above_hull_meV_per_atom": 109, "magnetic_order": "antiferromagnetic"}, "notes_on_the_results": {"notes": ["Every transition is moved up by 1.32 eV, which makes the least direct gap 2.49 eV, as in HSE06. The band gap in HSE06 is 2.45 eV, and without phonons nothing is absorbed between the two.", "The transition across r²SCAN+U+rVV10's least direct gap is forbidden or nearly so: its Kane energy 2|p|²/m is under 0.01 eV. The first transition at that point whose mean Kane energy is 1 eV or more lies 2.51 eV higher.", "Direct absorption that is under 1 per μm, but can still matter in a thick piece, begins at the least direct gap of 2.49 eV.", "Some polarisation reaches 1 per μm at 2.61 eV, but from 2.73 to 2.99 eV none does, and only at 4.51 eV do they all. By axis, it is first reached at 2.61 eV along a, 3.14 eV along b and 4.51 eV along c. In between, the strongest absorption falls back to 0.22 per μm, at 3.24 eV.", "Up to 9 eV, the mean ε₂, smoothed by 0.1 eV, has 5 peaks, of which the lowest in energy and the most prominent are 1.7 at 3.4 eV, 5.4 at 5.2 eV, 3.1 at 6.5 eV and 3.3 at 8.5 eV.", "The mean index rises by 0.0826 from 656 to 486 nm, for an Abbe number of 11.2, which doesn't count, since the crystal absorbs at or near those wavelengths.", "Sunlight (AM1.5G) offers 6.8 mA/cm² above the band gap of 2.45 eV, of which a film 500 nm thick on a mirror, with no reflection at its front, absorbs 2.6. With only the radiative loss of a perfect absorber with that gap, a film's efficiency would be 5.0%. That is as uncertain as the absorption near the edge.", "The shift exceeds the gap that it corrects, so the strength of the absorption near the edge is uncertain. Where that absorption is strong, the index is uncertain too, even at long wavelengths. In a magnet one shift for all transitions is crude, and those within an ion's own shell, which colour many such crystals, are missing. If p, d or f levels of Au form a band edge, spin–orbit coupling mixes them, which can brighten a weak or forbidden transition, though not one that parity forbids, and can shrink the spread between polarisations.", "The order of its spins splits polarisations that the given structure makes alike, so the spread of the onsets is unsure, and the birefringence may owe something to that order.", "A weaker band lies below the main absorption, and the onset at 1 per μm may be either's.", "The remaining notes are on the crystal's structure and ground state.", "The crystal's structure is within 0.1 Å of space group Fddd.", "The crystal's relaxation began in space group Fddd with 16 atoms in the primitive cell, and didn't keep that symmetry."]}, "run_times": {"this_property": ["HSE06 single point with band energies (32 atoms, 12 k-points, bands at 6 k-points, spin-polarised): 3.0 min on 32 vCPUs (Intel Xeon).", "r²SCAN+U+rVV10 single point with independent-particle optics (32 atoms, 80 k-points, 320 bands, k·p interpolation between the k-points, spin-polarised): 14 min on 16 vCPUs (Intel Xeon).", "r²SCAN+U+rVV10 single point with independent-particle optics (32 atoms, 80 k-points, 1 k-point for the optics, 67 empty bands, spin-polarised): 5.3 min on 16 vCPUs (Intel Xeon).", "Together these used 6.9 vCPU-hours."]}}